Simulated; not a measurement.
{"formula": "LaMnC", "space_group": "P-1", "property": "magnetic moments under pressure", "method": {"name": "r²SCAN, from cells of slightly less and more volume with the shape and atoms relaxed, at 0 K", "program": "dft", "known_error": "In our tests of r²SCAN on three strongly magnetic metals, the net moment's fall with pressure was within 12% of the measured one in two of them, but three times too small in YFe₂, and in 29 crystals whose d ln m/d ln V was 1 or more, another meta-GGA found no magnetic order in half, and typically differed by a factor of two in the rest."}, "notes": ["r²SCAN can give V, Cr or Mn moments that are too large, or that the real metal lacks, and may then make it far too soft. In one test, on ten metals in which a third or more of the atoms were of those elements and had at least 1 μB, three bulk moduli were 24 to 43% below the measured ones, and the rest within 18%.", "The remaining notes are on the crystal's structure and ground state.", "r²SCAN can give a metal moments that are too large, or that the real one lacks, and can choose the wrong order."], "caution": "The crystal's structure or ground state is in some doubt; see the notes after the results.", "values": {"log_moment_slope_with_log_volume": 2.1, "hydrostatic_bulk_modulus_GPa": 87.0}, "structure": {"cell": {"a": 3.833, "b": 6.314, "c": 9.305, "alpha": 88.88, "beta": 87.72, "gamma": 74.29}, "sites": [["La", "2i", 0.1072, 0.4418, 0.1698], ["La", "2i", 0.3692, 0.0554, 0.6706], ["Mn", "2i", 0.1917, 0.6258, 0.5311], ["Mn", "2i", 0.302, 0.8738, 0.0338], ["C", "2i", 0.1812, 0.1634, 0.948], ["C", "2i", 0.3291, 0.3396, 0.4453]], "relaxed_in": "r²SCAN", "starting_structure": "a calculated one from the Alexandria database"}, "ground_state": {"method": "r²SCAN", "program": "dft", "energy_above_hull_meV_per_atom": 78, "magnetic_order": "antiferromagnetic"}, "notes_on_the_results": {"notes": ["With 2% less and more volume (steps of 0.02 in ln V), and the shape and atoms relaxed, in the same magnetic order, the pressure changes by +1.83 and −1.65 GPa, which is a bulk modulus of 87.0 GPa. Each 1% of volume changes a by 0.25%, b by 0.41% and c by 0.31%, and the angles too.", "The integral of the spin density's size, which is 0.93 μB per atom, changes by −4.08% when squeezed and by +4.34% when stretched, so d ln m/d ln V is 2.10.", "The remaining notes are on the crystal's structure and ground state.", "The crystal's relaxation began in space group Pnma with 12 atoms in the primitive cell, and didn't keep that symmetry.", "Another structure of this formula, one from Alexandria in space group P4/nmm, lies 10 meV per atom below the crystal."]}, "run_times": {"this_property": ["r²SCAN relaxation in a fixed cell, 11 runs (24 atoms, 240 k-points, spin-polarised): from 1.7 min (3 steps) to 11 min (4 steps) on 16 vCPUs, summing to 54 min."]}}